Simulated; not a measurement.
{"formula": "Ba2SrGe2", "space_group": "P4/mbm", "property": "Bader charges", "method": {"name": "r²SCAN, with Bader's analysis of the density", "program": "our DFT code", "known_error": "In our tests on over 100 crystals, our DFT code's and VASP's mean charges of an element differed by 0.01 e in the median, and by about 0.3 e at most, in perchlorates, where our DFT code's match a calculation with all the electrons."}, "notes": ["A Bader charge is not an oxidation state: in a salt it's usually smaller, and in an alloy it also counts how the atoms share the space.", "Our own script averages the atoms' charges, and gives any maximum of the density on a bond between two like atoms of a non-metal or metalloid to those atoms.", "Electrons between the atoms, as in an electride, count as an atom's unless the density has a maximum there."], "caution": "The crystal's structure or ground state is in some doubt; see the notes after the results.", "structure": {"cell": {"a": 8.357, "c": 5.104}, "sites": [["Ba", "4g", 0.1693, 0.6693, 0], ["Sr", "2b", 0, 0, 0.5], ["Ge", "4h", 0.3925, 0.8925, 0.5]], "relaxed_in": "r²SCAN", "starting_structure": "a calculated one from the Alexandria database"}, "values": {"mean_charges_e": {"Ba": 1.08, "Sr": 1.04, "Ge": -1.51}, "mean_basin_volumes_Å3": {"Ba": 32.2, "Sr": 28.5, "Ge": 40.8}, "electrons_outside_the_atoms_per_formula_unit": 0.17}, "ground_state": {"method": "r²SCAN", "program": "our DFT code", "energy_above_hull_meV_per_atom": 85, "magnetic_order": "antiferromagnetic"}, "notes_on_the_results": {"notes": ["The density has maxima away from the nuclei, whose 0.17 electrons per formula unit belong to no atom.", "The basins leave out 2% of the cell, where the density is under 0.001 electrons per bohr³ or belongs to no atom.", "The remaining notes are on the crystal's structure and ground state.", "Only some starts reach its moments, and DFT often gives such a metal moments that the real one lacks, so this one's may not be real."]}, "run_times": {"this_property": ["Our DFT code, r²SCAN single point with Bader charges (20 atoms, 150 k-points, spin-polarised): 90 s on 16 vCPUs (Intel Xeon)."]}}